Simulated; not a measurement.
{"formula": "La4TeSeS2", "space_group": "P2/m", "property": "Bader charges", "method": {"name": "r²SCAN+rVV10, with Bader's analysis of the density", "program": "our DFT code", "known_error": "In our tests on over 100 crystals, our DFT code's and VASP's mean charges of an element differed by 0.01 e in the median, and by about 0.3 e at most, in perchlorates, where our DFT code's match a calculation with all the electrons."}, "notes": ["Sites are numbered by element in the order of the structure's list, and are given only where an element's atoms differ by 0.05 e or more.", "A Bader charge is not an oxidation state: in a salt it's usually smaller, and in an alloy it also counts how the atoms share the space.", "Our own script averages the atoms' charges, and gives any maximum of the density on a bond between two like atoms of a non-metal or metalloid to those atoms.", "Electrons between the atoms, as in an electride, count as an atom's unless the density has a maximum there.", "The values leave out spin–orbit coupling."], "values": {"mean_charges_e": {"La": 1.53, "Te": -1.38, "Se": -1.45, "S": -1.64}, "charges_of_unlike_sites_e": {"La1": 1.56, "La2": 1.49, "S1": -1.59, "S2": -1.69}, "mean_basin_volumes_Å3": {"La": 23.5, "Te": 40.1, "Se": 33.9, "S": 28.2}}, "structure": {"cell": {"a": 7.414, "b": 4.263, "c": 7.512, "beta": 109.06}, "sites": [["La", "2m", 0.2513, 0, 0.7241], ["La", "2n", 0.2705, 0.5, 0.2831], ["Te", "1a", 0, 0, 0], ["Se", "1e", 0.5, 0.5, 0], ["S", "1f", 0, 0.5, 0.5], ["S", "1g", 0.5, 0, 0.5]], "relaxed_in": "r²SCAN+rVV10", "starting_structure": "a calculated one from the Alexandria database"}, "ground_state": {"method": "r²SCAN+rVV10", "program": "our DFT code", "energy_above_hull_meV_per_atom": 14, "magnetic_order": "none"}, "run_times": {"this_property": ["Our DFT code, r²SCAN+rVV10 single point with Bader charges (8 atoms, 384 k-points): 13 s on 16 vCPUs (AMD EPYC)."]}}